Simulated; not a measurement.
{"formula": "CuInTeO6", "space_group": "P4_2nm", "property": "altermagnetism and spin splitting", "method": {"name": "r²SCAN", "program": "dft", "known_error": "Its classing of a given order agreed with a second analysis for all 137 antiferromagnets in our tests, so it is as sure as the calculated order and structure."}, "notes": ["These values belong to the calculated collinear order, which may well not be the real one, and another order would have others.", "In the calculated order, spins are opposed in half of the Cu–Cu pairs at 4.68 Å and in half at 5.72 Å. The real crystal's pattern can be another.", "The values leave out spin–orbit coupling.", "The remaining notes are on the crystal's structure and ground state.", "r²SCAN can choose the wrong magnetic order, or give one to a crystal that really has none."], "caution": "The crystal's structure or ground state is in some doubt; see the notes after the results.", "structure": {"cell": {"a": 4.68, "c": 9.326}, "sites": [["Cu", "2a", 0, 0, 0], ["In", "2a", 0, 0, 0.3312], ["Te", "2a", 0, 0, 0.6653], ["O", "4c", 0.1809, 0.1809, 0.8282], ["O", "4c", 0.1983, 0.1983, 0.5132], ["O", "4c", 0.2072, 0.2072, 0.1583]], "relaxed_in": "r²SCAN", "starting_structure": "a calculated one from the Alexandria database"}, "values": {"is_altermagnet": false, "largest_spin_moment_within_a_sphere_μB": 1.02, "best_other_order_less_best_altermagnet_meV_per_magnetic_atom": -48}, "ground_state": {"method": "r²SCAN", "program": "dft", "energy_above_hull_meV_per_atom": 61, "magnetic_order": "antiferromagnetic"}, "notes_on_the_results": {"notes": ["It isn't an altermagnet, since a translation takes one spin's atoms to the other's, which makes the two spins' bands the same at every k-point. Of the orders that were searched, the best altermagnet lies 48 meV per Cu higher. That compares the best order of each sort on the structure and k-points of the search's rougher runs, and so leaves out what each gains by relaxing.", "The remaining notes are on the crystal's structure and ground state.", "Without a U, the gap in r²SCAN of a compound with moments on an open d shell can be several times too narrow."]}}